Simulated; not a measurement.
{"formula": "Cr4OF11", "space_group": "P1", "property": "Bader charges", "method": {"name": "r²SCAN+U (U = 1 eV on Cr), with Bader's analysis of the density", "program": "our DFT code", "known_error": "In our tests on over 100 crystals, our DFT code's and VASP's mean charges of an element differed by 0.01 e in the median, and by about 0.3 e at most, in perchlorates, where our DFT code's match a calculation with all the electrons."}, "notes": ["A Bader charge is not an oxidation state: in a salt it's usually smaller, and in an alloy it also counts how the atoms share the space.", "Our own script averages the atoms' charges, and gives any maximum of the density on a bond between two like atoms of a non-metal or metalloid to those atoms.", "The remaining notes are on the crystal's structure and ground state.", "In our tests on five chlorides and bromides, the gap in r²SCAN with a U was up to 1.5 eV too narrow. We have tested no fluoride, whose gap may be several eV too narrow.", "r²SCAN+U can choose the wrong magnetic order, or give one to a crystal that really has none."], "caution": "The crystal's structure or ground state is in some doubt; see the notes after the results.", "structure": {"cell": {"a": 4.885, "b": 5.218, "c": 8.517, "alpha": 73.73, "beta": 89.5, "gamma": 62.49}, "sites": [["Cr", "1a", 0, 0, 0], ["Cr", "1a", 0.2333, 0.4691, 0.7656], ["Cr", "1a", 0.487, 0.9806, 0.5075], ["Cr", "1a", 0.7405, 0.4873, 0.2545], ["O", "1a", 0.1828, 0.2342, 0.9477], ["F", "1a", 0.1807, 0.233, 0.3164], ["F", "1a", 0.2448, 0.7353, 0.8795], ["F", "1a", 0.2282, 0.2319, 0.633], ["F", "1a", 0.297, 0.7278, 0.5702], ["F", "1a", 0.2993, 0.7362, 0.1935], ["F", "1a", 0.6782, 0.2349, 0.4465], ["F", "1a", 0.6791, 0.2365, 0.8133], ["F", "1a", 0.7454, 0.7346, 0.3816], ["F", "1a", 0.7362, 0.2358, 0.1288], ["F", "1a", 0.7976, 0.7318, 0.6991], ["F", "1a", 0.8038, 0.7405, 0.0645]], "relaxed_in": "r²SCAN+U (U = 1 eV on Cr)", "starting_structure": "a calculated one from the Alexandria database"}, "values": {"mean_charges_e": {"Cr": 2.12, "O": -0.81, "F": -0.7}, "mean_basin_volumes_Å3": {"Cr": 7.3, "O": 13.2, "F": 12.8}}, "ground_state": {"method": "r²SCAN+U", "program": "our DFT code", "energy_above_hull_meV_per_atom": 28, "magnetic_order": "ferromagnetic", "kind_of_order_is_decided_in_this_method": false}, "notes_on_the_results": {"notes": ["The remaining notes are on the crystal's structure and ground state.", "The magnetic order is undecided, since the lowest states are too close to rank with confidence."]}, "run_times": {"this_property": ["Our DFT code, r²SCAN+U single point with Bader charges (16 atoms, 224 k-points, spin-polarised): 66 s on 16 vCPUs (AMD EPYC)."]}}